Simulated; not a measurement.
{"formula": "La2Ni3", "space_group": "Cmce", "property": "relaxed structure and formation energy", "method": {"name": "r²SCAN", "program": "dft", "known_error": "On alloys and other crystals with few anions or none in our tests, it missed measured formation enthalpies by 0.05 eV per atom and volumes by 1.5% on average. Its competing phases and elements may have used one too. Put on one zero, their energies agreed within 0.13 meV per atom in nine of ten, but about one magnetic run in fifty ended in another state."}, "notes": ["A learned potential took the relaxation's first steps, and DFT finished it. No distortion of lower symmetry was looked for, except any that an order of spins or orbitals brings, so the crystal may be unstable against one.", "The hull is built from a list of measured and predicted phases of these elements, in the same method. Most of those were relaxed by a learned potential and then loosely by DFT, which in a few left the potential's cell as it was.", "In our tests the cohesive energies of 22 transition metals missed by 0.4 eV per atom on average, and a compound carries its elements' errors in proportion.", "The states at the Fermi level are averaged over about 0.1 eV.", "A label such as Ni1 counts that element's sites, in the structure's order.", "The formation energy is relative to double hcp La and ferromagnetic fcc Ni.", "Our list of phases has no other structure of this formula, so none was compared."], "caution": "Some of these results are doubtful; see the notes after them.", "structure": {"cell": {"a": 4.96, "b": 9.621, "c": 7.943}, "sites": [["La", "8f", 0, 0.1539, 0.4052], ["Ni", "4a", 0, 0, 0], ["Ni", "8e", 0.25, 0.4113, 0.25]], "relaxed_in": "r²SCAN", "before_relaxation": {"source": "a measured one from the Crystallography Open Database", "space_group": "Cmce", "cell": {"a": 5.114, "b": 9.732, "c": 7.907}, "sites": [["La", "8f", 0, 0.1563, 0.4096], ["Ni", "4a", 0, 0, 0], ["Ni", "8e", 0.25, 0.419, 0.25]]}}, "values": {"formation_energy_eV_per_atom": -0.268, "energy_above_hull_meV_per_atom": 3, "cohesive_energy_eV_per_atom": 4.63, "band_gap_eV": 0.0, "states_at_fermi_level_per_eV_per_atom": 0.84, "unenhanced_sommerfeld_coefficient_mJ_per_K2_per_mol_of_atoms": 1.98, "density_g_per_cm3": 7.95, "volume_Å3_per_atom": 18.95, "magnetic_order": "none", "dimensions_of_bonding": 3, "is_polar": false, "nearest_neighbours_Å": {"Ni–Ni": 2.48, "La–Ni": 2.92}, "neighbours": {"La": "10 Ni at 2.92 to 3.54 Å and 5 La (1 at 3.32, 2 at 3.44 and 2 at 3.50 Å)", "Ni1": "4 Ni at 2.49 Å and 8 La (4 at 2.99, 2 at 3.41 and 2 at 3.54 Å) [distorted icosahedron]", "Ni2": "4 Ni (2 at 2.48 and 2 at 2.49 Å) and 6 La (2 at 2.92, 2 at 3.03 and 2 at 3.07 Å)"}, "lowest_mixture_of_other_formulas": [{"formula": "La7Ni16", "space_group": "I-42m", "share_of_atoms": 0.511, "formation_energy_eV_per_atom": -0.278, "structure_is_from": "the Materials Project"}, {"formula": "LaNi", "space_group": "Cmcm", "share_of_atoms": 0.489, "formation_energy_eV_per_atom": -0.264, "structure_is_from": "the Materials Project"}], "energy_above_that_mixture_meV_per_atom": 3}, "measured": ["Measured at an unlisted temperature: a = 5.114 Å, b = 9.732 Å and c = 7.907 Å (Journal of the Less-Common Metals 46, 133, 1976; COD 1540869). The relaxed volume is 3.7% smaller. In the measured cell, the relaxed fractional coordinates put every atom within 0.08 Å of its measured place.", "Measured: volume 19.68 Å³/atom (diffraction)."], "notes_on_the_results": {"notes": ["In a separate calculation of its elastic constants at 0 K, a strain lowered the structure's energy, so it came out mechanically unstable. These values are for it undistorted.", "The relaxed crystal is itself among the listed phases, one from the Materials Project, and the Materials Project or the COD lists a sample in its space group.", "No lower state came from starting with parallel or opposed spins."]}, "run_times": {"relaxation_and_ground_state": ["r²SCAN single point, 8 runs (10 atoms): from 13 s (180 k-points, light settings) to 48 s (180 k-points, spin-polarised, light settings) on 4 vCPUs (AMD EPYC), summing to 3.5 min.", "r²SCAN single point, 4 runs (spin-polarised, light settings): from 11 s (20 atoms, 90 k-points) to 20 s (10 atoms, 180 k-points) on 16 vCPUs (AMD EPYC), summing to 56 s.", "r²SCAN relaxation (10 atoms, 240 k-points, 6 steps): 17 s on 16 vCPUs (AMD EPYC).", "r²SCAN single point with band energies (10 atoms, 240 k-points, bands at 233 k-points): 17 s on 16 vCPUs (AMD EPYC).", "Together these used 38 vCPU-minutes."]}}